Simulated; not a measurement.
{"material": "amorphous Ge₅₀Si₅₀ oxide", "family": "silicate glasses and oxynitrides", "design": {"base": "Si", "second": "Ge", "second_percent": 50, "third": null, "third_percent": 0, "fourth": null, "fourth_percent": 0, "nitrogen": 0}, "nominal_atomic_percent": {"Ge": 16.67, "O": 66.67, "Si": 16.67}, "method": "One cell of this glass, which learned potentials quenched from the melt and DFT then relaxed. One cell's values scatter about the glass's. Springs kept the hot anions from pairing. So fast a quench leaves more disorder than a real glass has, and the composition may really crystallise or unmix. VASP then calculated the cells in r²SCAN+rVV10 at one k-point, without spin. A cell counts as relaxed if no force is over 0.15 eV/Å. A learned potential proposes how the ions follow a strain or a field, and directions in which it slides are pinned. That can leave one cell's modulus a fifth too high. The moduli are Voigt's averages, an upper bound. Neighbours are counted within 1.32 times the cation's usual distance to its three nearest anions, and their means are over the cations. The mean bond length averages each kind of bond's median. The formation energy is from the elements' crystals and molecules, whose runs had their own cutoff and k-meshes, with no correction. The electrons' responses are plain r²SCAN's. The spectrum is of independent electrons on a finer mesh, with the empty bands raised by HSE06's shift. Tauc's line is fitted where α is 30,000 to 200,000 per cm, and no gap is given where it ends well below the cells' lowest transitions. The index is at 633 nm, from ε∞ in a finite field, with that spectrum's dispersion.", "check_against_measurements": {"summary": "Against measurements on dense films and bulk glasses of oxides and oxynitrides, this method's mean error, and its root-mean-square error in a change, were: density 1% low and 5% (45 cases); Young's modulus 18% low and 21% (29 cases); index 1% high and 3% (34 cases); dielectric constant κ 3% low and 37% (76 cases); Tauc gap 13% low and 23% (31 cases, and 1 with no value). Over amorphous materials of all sorts, they were 1% high and 2% for 50 bond lengths, and 1% high and 13% for 53 coordination numbers. No formation energy or thermal conductivity was compared.", "properties": {"density": {"bar": "met", "least_change_taken_as_resolved": "12%"}, "Young's modulus": {"bar": "missed, with an error in a change of 21% (23% among films), against a bar of 11% and 64% for predicting no change", "least_change_taken_as_resolved": "26%"}, "refractive index": {"bar": "missed, with an error in a change of 4.1% among films, against a bar of 3.5% and 19% for predicting no change", "least_change_taken_as_resolved": "7%"}, "dielectric constant κ": {"bar": "missed, with an error in a change of 37% (45% among films), against a bar of 15% and 90% for predicting no change", "least_change_taken_as_resolved": "57%"}, "Tauc gap": {"bar": "missed, with an error in a change of 23%, against a bar of 9% and 39% for predicting no change", "least_change_taken_as_resolved": "26%"}, "mean bond length": {"bar": "missed, with an error in a change of 2.7% among films, against a bar of 2% and 22% for predicting no change", "least_change_taken_as_resolved": "4%"}, "mean coordination number": {"bar": "missed, with an error in a change of 13% (15% among films), against a bar of 10% and 69% for predicting no change", "least_change_taken_as_resolved": "17%"}}}, "atoms_in_the_cell": {"Ge": 17, "O": 68, "Si": 17}, "density_g_per_cm3": 2.881, "youngs_modulus_gpa": 51.796, "mean_coordination": 4.029, "mean_bond_length_angstrom": 1.687, "formation_energy_ev_per_atom": -2.335, "bulk_modulus_gpa": 23.73, "shear_modulus_gpa": 22.793, "failures": [], "structure_from_the_learned_potential": {"cubic_cell_side_angstrom": 11.848, "positions_angstrom": {"Ge": [[2.614, 6.532, 4.725], [9.524, 1.327, 9.065], [11.173, 2.046, 11.783], [0.198, 6.033, 9.074], [5.13, 6.652, 9.11], [6.399, 3.198, 1.65], [6.179, 10.115, 5.833], [9.206, 1.974, 2.427], [8.692, 10.233, 9.71], [4.28, 2.855, 6.837], [0.967, 3.824, 4.787], [8.756, 0.011, 5.011], [2.973, 4.382, 9.291], [8.544, 4.663, 6.281], [4.48, 0.604, 1.188], [0.404, 7.989, 6.368], [10.422, 9.159, 4.401]], "O": [[7.142, 3.758, 5.822], [0.824, 1.404, 11.107], [3.731, 5.871, 9.819], [10.584, 8.16, 5.855], [7.443, 9.353, 8.838], [3.881, 7.357, 5.572], [5.37, 10.248, 7.381], [6.084, 3.705, 9.575], [10.076, 7.509, 0.459], [6.434, 3.997, 3.198], [9.746, 3.487, 6.524], [6.304, 1.272, 10.268], [5.877, 5.864, 4.896], [3.684, 0.663, 4.547], [5.499, 1.968, 7.734], [9.085, 10.19, 4.684], [10.029, 9.35, 10.378], [10.595, 1.426, 1.487], [4.927, 8.363, 9.218], [3.016, 2.812, 10.088], [8.975, 5.542, 4.824], [6.405, 8.349, 5.751], [2.853, 1.901, 6.619], [10.053, 5.757, 2.429], [6.34, 4.353, 0.325], [9.837, 1.761, 10.723], [1.26, 0.167, 5.439], [11.602, 3.739, 0.265], [1.277, 4.74, 9.437], [6.39, 6.2, 10.233], [4.979, 2.185, 1.756], [2.656, 10.089, 4.351], [9.974, 8.331, 2.952], [3.327, 0.768, 11.731], [1.056, 4.64, 2.509], [7.924, 2.407, 1.327], [9.702, 3.326, 3.413], [1.766, 5.646, 0.509], [8.398, 4.597, 10.324], [11.453, 4.895, 4.568], [0.291, 2.73, 6.036], [7.909, 11.083, 11.015], [1.148, 7.435, 4.894], [9.145, 7.032, 9.822], [10.599, 5.081, 8.879], [8.048, 2.133, 8.538], [8.292, 5.557, 7.756], [5.278, 10.415, 4.373], [9.376, 11.47, 8.698], [10.017, 0.94, 5.787], [0.738, 6.869, 7.636], [10.889, 1.803, 8.116], [0.02, 10.093, 4.132], [2.253, 2.993, 0.748], [0.354, 7.268, 2.058], [8.475, 0.779, 3.463], [4.739, 3.405, 5.234], [1.088, 9.602, 6.526], [7.297, 11.498, 5.939], [5.478, 10.717, 9.979], [3.711, 4.234, 7.734], [1.856, 2.465, 4.092], [2.813, 6.598, 2.959], [11.738, 7.266, 10.283], [2.27, 4.908, 5.285], [3.831, 11.282, 2.289], [5.896, 11.663, 0.591], [5.541, 6.408, 7.43]], "Si": [[6.393, 11.648, 10.921], [9.081, 5.547, 9.185], [10.706, 2.218, 6.556], [1.174, 4.156, 0.929], [5.816, 9.65, 8.825], [5.446, 7.036, 5.932], [6.799, 4.687, 10.657], [10.039, 4.865, 3.781], [1.264, 10.434, 5.12], [2.35, 1.98, 11.323], [6.485, 2.243, 8.99], [10.255, 7.785, 10.727], [1.546, 6.197, 2.052], [3.881, 11.053, 3.891], [2.352, 1.341, 5.18], [10.575, 7.219, 1.963], [6.033, 4.254, 4.744]]}}, "structure_relaxed_by_dft": {"cubic_cell_side_angstrom": 11.729, "positions_angstrom": {"Ge": [[2.614, 6.519, 4.69], [9.455, 1.35, 8.892], [11.086, 2.037, 11.612], [0.242, 5.944, 9.102], [5.095, 6.631, 9.062], [6.333, 3.119, 1.64], [6.111, 10.012, 5.742], [9.142, 1.888, 2.375], [8.627, 10.149, 9.535], [4.212, 2.791, 6.739], [0.993, 3.817, 4.548], [8.635, 0.004, 4.987], [2.99, 4.31, 9.171], [8.463, 4.632, 6.24], [4.436, 0.544, 1.191], [0.418, 7.886, 6.433], [10.209, 8.958, 4.531]], "O": [[7.065, 3.695, 5.821], [0.846, 1.391, 10.929], [3.707, 5.803, 9.738], [10.444, 7.978, 5.993], [7.35, 9.274, 8.693], [3.866, 7.346, 5.556], [5.244, 10.134, 7.262], [6.01, 3.752, 9.418], [9.902, 7.587, 0.517], [6.441, 3.935, 3.173], [9.734, 3.537, 6.481], [6.315, 1.365, 10.222], [5.797, 5.784, 4.858], [3.624, 0.575, 4.505], [5.41, 1.914, 7.675], [8.903, 10.011, 4.916], [9.993, 9.302, 10.196], [10.556, 1.398, 1.444], [4.84, 8.335, 9.182], [3.094, 2.703, 9.883], [8.833, 5.489, 4.749], [6.424, 8.258, 5.696], [2.774, 1.857, 6.525], [9.871, 5.635, 2.318], [6.217, 4.272, 0.326], [9.738, 1.753, 10.567], [1.167, 0.161, 5.317], [11.498, 3.734, 0.24], [1.298, 4.626, 9.469], [6.343, 6.201, 10.205], [4.909, 2.116, 1.811], [2.543, 9.911, 4.289], [9.726, 8.132, 3.091], [3.319, 0.722, 11.593], [1.122, 4.592, 2.477], [7.851, 2.324, 1.279], [9.574, 3.229, 3.411], [1.727, 5.683, 0.492], [8.321, 4.544, 10.273], [11.327, 4.886, 4.445], [0.326, 2.71, 5.818], [7.893, 11.005, 10.867], [1.117, 7.356, 4.928], [9.062, 6.983, 9.767], [10.518, 5.018, 8.839], [7.98, 2.173, 8.383], [8.212, 5.53, 7.711], [5.188, 10.19, 4.275], [9.266, 11.382, 8.483], [9.878, 0.984, 5.71], [0.858, 6.798, 7.701], [10.867, 1.805, 7.992], [11.622, 9.914, 4.166], [2.303, 3.03, 0.621], [0.266, 7.205, 2.108], [8.474, 0.602, 3.347], [4.695, 3.295, 5.13], [1.05, 9.526, 6.537], [7.094, 11.501, 5.817], [5.449, 10.724, 9.836], [3.653, 4.221, 7.576], [1.882, 2.413, 3.918], [2.781, 6.648, 2.923], [11.641, 7.168, 10.313], [2.299, 4.858, 5.14], [3.735, 11.082, 2.23], [5.893, 11.545, 0.61], [5.531, 6.367, 7.393]], "Si": [[6.386, 11.594, 10.818], [9.002, 5.497, 9.135], [10.654, 2.236, 6.435], [1.204, 4.159, 0.862], [5.727, 9.603, 8.72], [5.428, 6.977, 5.892], [6.719, 4.665, 10.571], [9.889, 4.794, 3.709], [1.176, 10.295, 5.089], [2.378, 1.94, 11.134], [6.428, 2.27, 8.882], [10.16, 7.758, 10.663], [1.514, 6.206, 2.038], [3.789, 10.851, 3.834], [2.285, 1.314, 5.074], [10.369, 7.147, 1.993], [5.983, 4.178, 4.704]]}}, "run_times": ["melt and quench on the learned potential PET-MAD-S 1.6 (with VASP's single points, to correct its pressure), 6 runs (102 atoms): 4,140 to 12,343 s each on 4 vCPUs (AMD EPYC, Intel Xeon).", "r²SCAN+rVV10 relaxation in VASP, 6 runs (102 atoms): 660 to 1,253 s each on 16 vCPUs (AMD EPYC, Intel Xeon).", "r²SCAN response to a field in VASP, 4 runs (102 atoms): 1,371 to 3,513 s each on 16 vCPUs (AMD EPYC, Intel Xeon).", "r²SCAN+rVV10 force constants in VASP, 4 runs (102 atoms): 1,159 to 1,929 s each on 16 vCPUs (AMD EPYC).", "r²SCAN+rVV10 elastic constants in VASP, 6 runs (102 atoms): 1,982 to 3,328 s each on 16 vCPUs (AMD EPYC, Intel Xeon).", "HSE06 levels in VASP, 4 runs (102 atoms): 207 to 339 s each on 16 vCPUs (AMD EPYC).", "r²SCAN optical spectrum in VASP, 4 runs (102 atoms): 770 to 1,156 s each on 16 vCPUs (AMD EPYC, Intel Xeon).", "r²SCAN response to a field in VASP (again, by damped steps, as the Born charges had missed their sum rule), 2 runs (102 atoms): 1,600 to 3,759 s each on 16 vCPUs (AMD EPYC, Intel Xeon)."]}